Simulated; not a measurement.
{"formula": "Rb2Y2NpO6", "space_group": "C2/m", "property": "refractive index and optical absorption", "method": {"name": "r²SCAN by independent particles, moved to HSE06's gap, without excitons, local fields, phonons or spin–orbit coupling", "program": "dft", "known_error": "We have no test on magnets, and in our tests on 54 other crystals with direct gaps over 1.2 eV, it missed the refractive index measured below the gap by 3% on average."}, "notes": ["Spin–orbit coupling, which is left out, splits a partly filled f shell, and may change the gap and this spectrum markedly.", "The onsets share the error of HSE06's gap. We have no test on such magnets, and in our tests on four magnetic dioxides of actinides HSE06 missed the measured gap by 0.3 eV on average.", "The remaining notes are on the crystal's structure and ground state.", "A partly filled 5f shell has several states in r²SCAN, and a calculation can end in one that is up to 0.1 eV per atom above the lowest, with another gap and another ranking of the magnetic orders.", "The ground state's moments on neptunium are the spins alone, without the orbital moments that spin–orbit coupling brings. The real moments on neptunium, and their order, may be quite different, or they may vanish.", "r²SCAN puts the filled 5f levels of neptunium too high and the empty ones too low, so the real gap may be much wider than r²SCAN's, as it was by 1.5 to 2 eV in our tests of three dioxides.", "With spin–orbit coupling a gap in r²SCAN is usually too narrow, so it needn't be nearer the real one than the gap without.", "r²SCAN can choose the wrong magnetic order, or give one to a crystal that really has none."], "caution": "Some of these results are doubtful; see the notes after them.", "values": {"refractive_index_at_long_wavelengths": 1.76, "electronic_permittivity": 3.1, "refractive_index_at_589_nm": 1.79, "refractive_index_at_589_nm_by_polarisation": {"perpendicular to the ab plane": 1.71, "at 4° from a": 1.82, "at 3° from b": 1.82}, "birefringence_at_long_wavelengths": 0.105, "birefringence_at_589_nm": 0.113, "abbe_number": 44, "onset_of_direct_absorption_at_1_per_μm_eV": 4.64, "onset_above_band_gap_eV": 1.05, "onset_of_direct_absorption_at_10_per_μm_eV": 6.69, "direct_absorption_at_589_nm_per_μm": 0, "efficiency_of_an_ideal_solar_cell_0.5_μm_thick_by_direct_absorption_percent": 0.1}, "structure": {"cell": {"a": 6.033, "b": 10.434, "c": 6.925, "beta": 107.14}, "sites": [["Rb", "4g", 0, 0.1688, 0], ["Y", "4h", 0, 0.3344, 0.5], ["Np", "2c", 0, 0, 0.5], ["O", "4i", 0.2674, 0, 0.3352], ["O", "8j", 0.2171, 0.1676, 0.6652]], "relaxed_in": "r²SCAN", "starting_structure": "a calculated one from the Alexandria database"}, "ground_state": {"method": "r²SCAN", "program": "dft", "energy_above_hull_meV_per_atom": 29, "magnetic_order": "antiferromagnetic", "kind_of_order_is_decided_in_this_method": false}, "notes_on_the_results": {"notes": ["Every transition is moved up by 2.00 eV, which makes the least direct gap 3.62 eV, as in HSE06. The band gap in HSE06 is 3.59 eV, and without phonons nothing is absorbed between the two.", "The transition across r²SCAN's least direct gap is forbidden or nearly so: its Kane energy 2|p|²/m is under 0.01 eV. No transition at that point up to 3.0 eV higher has a mean Kane energy of 1 eV.", "Direct absorption that is under 1 per μm, but can still matter in a thick piece, begins at the least direct gap of 3.62 eV.", "Some polarisation reaches 1 per μm at 3.91 eV, but from 3.95 to 4.62 eV none does, and only at 4.80 eV do they all. The first polarisation lies at 38° from a and the last at 28° from c, 74° apart. In between, the strongest absorption falls back to 0.01 per μm, at 4.30 eV.", "Up to 11 eV, the mean ε₂, smoothed by 0.1 eV, has peaks of 0.46 at 5.7 eV, 3.3 at 8.2 eV and 3.3 at 9.0 eV.", "The shift exceeds the gap that it corrects, so the strength of the absorption near the edge is uncertain. Where that absorption is strong, the index is uncertain too, even at long wavelengths. In a magnet one shift for all transitions is crude, and those within an ion's own shell, which colour many such crystals, are missing. With Np, spin–orbit coupling could lower the edge by anything from almost nothing to about 1.2 eV, and no value from this spectrum is corrected for that. If p, d or f levels of Np form a band edge, spin–orbit coupling mixes them, which can brighten a weak or forbidden transition, though not one that parity forbids, and can shrink the spread between polarisations. r²SCAN misplaces the f levels of Np, so the transitions from or to them are unreliable.", "A weaker band lies below the main absorption, and the onset at 1 per μm may be either's.", "The remaining notes are on the crystal's structure and ground state.", "Its orders lie further apart than couplings of spins could put them, mostly by their fillings of the 5f orbitals, so the order is in doubt."]}, "run_times": {"this_property": ["HSE06 single point with band energies, 2 runs (22 atoms, 18 k-points, bands at 7 k-points, spin-polarised): 13 to 27 min each on 16 vCPUs (Intel Xeon).", "PBEsol+U single point, 2 runs (22 atoms, 8 k-points, spin-polarised): 69 s to 14 min each on 4 vCPUs (Intel Xeon).", "PBEsol+U search for the lowest filling of the orbitals (22 atoms, 8 k-points, spin-polarised, light settings): 13 min on 4 vCPUs (Intel Xeon).", "r²SCAN single point with independent-particle optics, 2 runs (22 atoms, 90 k-points, spin-polarised): 7.0 min (1 k-point for the optics, 79 empty bands) and 26 min (126 empty bands, k·p interpolation between the k-points) on 32 vCPUs (Intel Xeon).", "Together these used 30 vCPU-hours."]}}